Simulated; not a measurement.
{"formula": "Li4P2O7", "space_group": "P2_1/c", "property": "band gap", "method": {"name": "HSE06, without phonons or spin–orbit coupling, but for the values that name the coupling", "program": "dft"}, "notes": ["Coordinates of k are in the reciprocal axes of the conventional cell."], "values": {"band_gap_eV": 7.74, "gap_type": "indirect", "valence_top_at": "zone-boundary point k = (0.5, 0, −0.5)", "conduction_bottom_at": "Γ", "least_direct_gap_eV": 7.81, "least_direct_gap_at": "Γ", "band_gap_with_spin_orbit_eV": 7.74}, "structure": {"cell": {"a": 5.172, "b": 13.865, "c": 9.413, "beta": 123.2}, "sites": [["Li", "4e", 0.1002, 0.1075, 0.4318], ["Li", "4e", 0.1447, 0.718, 0.9481], ["Li", "4e", 0.2573, 0.1745, 0.9532], ["Li", "4e", 0.2618, 0.5582, 0.4401], ["P", "4e", 0.4352, 0.0519, 0.2637], ["P", "4e", 0.4426, 0.6667, 0.7619], ["O", "4e", 0.1382, 0.0692, 0.255], ["O", "4e", 0.1444, 0.6886, 0.7488], ["O", "4e", 0.2796, 0.2214, 0.596], ["O", "4e", 0.2956, 0.6124, 0.1071], ["O", "4e", 0.3863, 0.0533, 0.088], ["O", "4e", 0.4083, 0.6705, 0.5904], ["O", "4e", 0.4495, 0.0574, 0.6642]], "relaxed_in": "r²SCAN", "starting_structure": "a measured one from the Crystallography Open Database"}, "ground_state": {"method": "r²SCAN", "program": "dft", "energy_above_hull_meV_per_atom": 0, "band_gap_eV": 6.54, "magnetic_order": "none"}, "notes_on_the_results": {"notes": ["Spin–orbit coupling doesn't change the gap in r²SCAN on this structure, and so is taken not to change HSE06's."], "on_the_method": {"known_error": "In our tests on 19 crystals other than halides to which it gave over 6 eV, HSE06 missed the measured gap, mostly an edge of absorption, by 0.65 eV on average, and was usually too narrow."}}, "run_times": {"this_property": ["HSE06 single point with band energies (52 atoms, 12 k-points, bands at 7 k-points): 37 s on 16 vCPUs (AMD EPYC).", "r²SCAN+SOC single point with band energies (52 atoms, 24 k-points, with a search for the band edges over many further k-points): 41 s on 16 vCPUs (AMD EPYC).", "Together these used 21 vCPU-minutes.", "Of these, the runs added for a study of the band edges with spin–orbit coupling (methods run: r²SCAN+SOC) used 11 vCPU-minutes.", "A calculation may also rest on runs that weren't added for it."]}}